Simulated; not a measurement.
{"formula": "YMg2Al5", "space_group": "I4/mmm", "property": "plasma frequency and Fermi velocity", "method": {"name": "r²SCAN", "program": "The DFT code and BoltzTraP2 26.3.1", "known_error": "In our tests on 28 metals, its plasma frequencies missed the measured ones by 13% in the median and were mostly too high, most of all in the magnets Fe and FeSn, at 1.7 and 2.6 times the measured."}, "notes": ["BoltzTraP2 interpolated the bands from 335 irreducible k-points. The sums over the Fermi surface are at 300 K, without spin–orbit coupling. The plasma frequency is Drude's, unscreened. All electrons are taken to have one mean free path λ, which isn't calculated. Correlations that make electrons heavier are left out."], "values": {"plasma_frequency_eV": 5.53, "rms_fermi_velocity_1e5_m_per_s": 7.79, "resistivity_times_mean_free_path_1e-16_ohm_m2": 13.7, "lowest_plasma_frequency_eV": 5.41, "highest_plasma_frequency_eV": 5.76, "resistivity_times_mean_free_path_along_best_axis_1e-16_ohm_m2": 12.4, "resistivity_times_mean_free_path_along_worst_axis_1e-16_ohm_m2": 14.4}, "structure": {"cell": {"a": 4.213, "c": 17.226}, "sites": [["Y", "2a", 0, 0, 0], ["Mg", "4e", 0, 0, 0.2471], ["Al", "2b", 0, 0, 0.5], ["Al", "8g", 0, 0.5, 0.1267]], "relaxed_in": "r²SCAN", "starting_structure": "a calculated one from the Alexandria database"}, "ground_state": {"method": "r²SCAN", "program": "dft", "energy_above_hull_meV_per_atom": 74, "magnetic_order": "none"}, "notes_on_the_results": {"notes": ["The plasma frequency is 5.41 eV in the ab plane and 5.76 along c, with a root mean square of 5.53. On their own k-mesh, these sums have 0.37 states per eV and atom at the Fermi level.", "The resistivity times λ is 14.4 × 10⁻¹⁶ Ω m² in the ab plane and 12.4 along c, with a harmonic mean of 13.7."]}, "run_times": {"this_property": ["r²SCAN single point with band energies (8 atoms, 400 k-points, bands at 60 k-points): 10 s on 4 vCPUs (AMD EPYC).", "r²SCAN single point with band energies, 4 runs (8 atoms, 400 k-points): from 5 s (bands at 157 k-points) to 13 s (bands at 320 k-points) on 16 vCPUs, summing to 32 s.", "BoltzTraP2, band interpolation and Boltzmann transport, 3 runs (8 atoms, 6 bands): from 12 s (60 irreducible k-points) to 14 s (157 irreducible k-points) on 4 vCPUs (Intel Xeon), summing to 38 s.", "Together these used 12 vCPU-minutes."]}}